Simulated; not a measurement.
{"formula": "TaTe3", "space_group": "P2_1/m", "property": "relaxed structure and formation energy", "method": {"name": "r²SCAN+rVV10", "program": "dft", "known_error": "On layered crystals in our tests, it missed measured formation enthalpies by 0.08 eV per atom and volumes by 1.9% on average. Its competing phases and elements may have used any of our builds. Put on one zero, their energies agreed within 0.13 meV per atom in nine of ten, but about one magnetic run in fifty ended in another state."}, "notes": ["A learned potential took the relaxation's first steps, and DFT finished it. No distortion of lower symmetry was looked for, except any that an order of spins or orbitals brings, so the crystal may be unstable against one.", "The values with spin–orbit coupling rest on a further run, with no atom moved. All the others leave it out.", "The hull is built from a list of measured and predicted phases of these elements, in the same method. Most of those were relaxed by a learned potential and then loosely by DFT, which in a few left the potential's cell as it was.", "In our tests the cohesive energies of 22 transition metals missed by 0.4 eV per atom on average, and a compound carries its elements' errors in proportion.", "The states at the Fermi level are averaged over about 0.1 eV.", "A label such as Te1 counts that element's sites, in the structure's order.", "The formation energy is relative to bcc Ta and trigonal Te."], "values": {"formation_energy_eV_per_atom": -0.289, "energy_above_hull_meV_per_atom": 58, "cohesive_energy_eV_per_atom": 4.25, "band_gap_eV": 0.0, "states_at_fermi_level_per_eV_per_atom": 0.26, "unenhanced_sommerfeld_coefficient_mJ_per_K2_per_mol_of_atoms": 0.62, "density_g_per_cm3": 8.28, "volume_Å3_per_atom": 28.27, "magnetic_order": "none", "formation_energy_with_spin_orbit_eV_per_atom": -0.285, "band_gap_with_spin_orbit_eV": 0.0, "states_at_fermi_level_with_spin_orbit_per_eV_per_atom": 0.28, "dimensions_of_bonding": 2, "is_polar": false, "nearest_neighbours_Å": {"Ta–Te": 2.82}, "neighbours": {"Ta": "7 Te (4 at 2.82, 2 at 2.84 and 1 at 2.94 Å) [1 more Te at 3.95 Å]", "Te1": "2 Ta at 2.82 Å and 2 Te at 3.07 and 3.20 Å", "Te2": "3 Ta (2 at 2.84 and 1 at 2.94 Å)", "Te3": "2 Ta at 2.82 Å and 2 Te at 3.07 and 3.20 Å"}, "shortest_distances_of_other_pairs_Å": {"Ta–Ta": 3.67}, "lowest_mixture_of_other_formulas": [{"formula": "TaTe4", "space_group": "P4/ncc", "share_of_atoms": 0.625, "formation_energy_eV_per_atom": -0.297, "structure_is_from": "the Materials Project"}, {"formula": "TaTe2", "space_group": "C2/m", "share_of_atoms": 0.375, "formation_energy_eV_per_atom": -0.428, "structure_is_from": "the Materials Project"}], "energy_above_that_mixture_meV_per_atom": 58}, "structure": {"cell": {"a": 6.263, "b": 3.667, "c": 10.104, "beta": 102.95}, "sites": [["Ta", "2e", 0.2432, 0.25, 0.1802], ["Te", "2e", 0.4477, 0.25, 0.6766], ["Te", "2e", 0.7802, 0.25, 0.0369], ["Te", "2e", 0.9321, 0.25, 0.6611]], "relaxed_in": "r²SCAN+rVV10", "before_relaxation": {"source": "a calculated one from the Alexandria database", "space_group": "P2_1/m", "cell": {"a": 6.315, "b": 3.676, "c": 10.385, "beta": 102.02}, "sites": [["Ta", "2e", 0.24, 0.25, 0.177], ["Te", "2e", 0.4549, 0.25, 0.6834], ["Te", "2e", 0.7806, 0.25, 0.0366], ["Te", "2e", 0.9413, 0.25, 0.6689]]}}, "notes_on_the_results": {"notes": ["Through its 7 Te, Ta shares faces with 2 Ta, and edges with 2 Ta.", "The strongest bonds, judged by their lengths, form layers, and the shortest contact between those is Te–Te at 3.99 Å.", "Another structure of this formula, one built by analogy with a form of TaSe₃, in space group P2_1/m too but with its atoms arranged differently, lies 56 meV per atom below the crystal. That structure has a formation energy of −0.345 eV per atom and 27.6 Å³ per atom, and is listed with 16 atoms in its primitive cell. On its own mesh of k-points, that structure's gap is zero in r²SCAN+rVV10.", "No lower state came from starting with parallel or opposed spins. The first, coarse run had moments, which died in the relaxation.", "Its electrons could fill whole bands, but these overlap the next by at least 1.50 eV."]}, "run_times": {"relaxation_and_ground_state": ["The learned potential PET-MAD, first guess at the structure, which DFT may not use (8 atoms): 13 s on 4 vCPUs (AMD EPYC).", "r²SCAN+rVV10 single point, 4 runs (8 atoms): from 12 s (150 k-points, light settings) to 14 s (36 k-points, spin-polarised) on 4 vCPUs (AMD EPYC), summing to 51 s.", "r²SCAN+rVV10 single point, 8 runs (spin-polarised, light settings): from 8 s (8 atoms, 150 k-points) to 14 s (16 atoms, 75 k-points) on 16 vCPUs (AMD EPYC), summing to 90 s.", "r²SCAN+rVV10 relaxation, 3 runs (8 atoms): from 23 s (392 k-points, 7 steps) to 49 s (150 k-points, spin-polarised, 13 steps) on 16 vCPUs (AMD EPYC), summing to 1.9 min.", "r²SCAN+rVV10 single point with band energies (8 atoms, 192 k-points, bands at 282 k-points): 12 s on 16 vCPUs (AMD EPYC).", "r²SCAN+rVV10 single point with density of states (8 atoms, 80 k-points, 640-point k-mesh for the density of states): 8 s on 16 vCPUs (AMD EPYC).", "r²SCAN+rVV10+SOC single point with density of states (8 atoms, 80 k-points, 640-point k-mesh for the density of states): 32 s on 16 vCPUs (AMD EPYC).", "Together these used 73 vCPU-minutes."]}}